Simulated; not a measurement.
{"formula": "Ca4AsNSe", "space_group": "I4mm", "property": "surface energy and band edges", "of": {"face": "(1 0 1)", "terminations": ["half a plane of Ca, with CaN at 0.74 Å, Ca at 1.45 Å and As at 2.32 Å beneath it as cut", "half a plane of Ca, with Se at 0.87 Å beneath it as cut"]}, "method": {"name": "r²SCAN on a slab", "program": "dft"}, "notes": ["The cut leaves half of one plane on each side, and a face that ends in a whole plane can have very different values.", "The slab's two sides differ, so its energy and stress are their means, and any pair of numbers is in the order of the terminations.", "The slab is bare and stoichiometric. A learned potential (PET-OMat) chose its cut.", "The remaining notes are on the crystal's structure and ground state.", "The gap in r²SCAN is typically 20 to 30% too narrow, by our tests."], "caution": "Some of these results are doubtful; see the notes after them.", "values": {"mean_surface_energy_J_per_m2": null, "ionisation_energy_eV": null, "electron_affinity_eV": null}, "structure": {"cell": {"a": 4.637, "c": 15.121}, "sites": [["Ca", "2a", 0, 0, 0], ["Ca", "2a", 0, 0, 0.3279], ["Ca", "4b", 0, 0.5, 0.1597], ["As", "2a", 0, 0, 0.5237], ["N", "2a", 0, 0, 0.1725], ["Se", "2a", 0, 0, 0.8047]], "relaxed_in": "r²SCAN", "starting_structure": "a calculated one from the Alexandria database", "slab": {"atoms": 84, "thickness_A": 26.6, "surface_cell": {"a": 8.24, "b": 9.27, "gamma": 73.7}}}, "ground_state": {"method": "r²SCAN", "program": "dft", "energy_above_hull_meV_per_atom": 34, "magnetic_order": "none"}, "notes_on_the_results": {"notes": ["Those differ slightly, which adds to the error of any difference between the runs, and can by itself fail a check.", "As cut, the slab has an electric field inside, from a polar cut or from charge that passes between its sides, and it wasn't relaxed. Another termination of this face needn't have one. Such a field tilts a slab's levels, and makes its energy depend on its thickness. So its figures are unreliable, and none is given as a value.", "The cut breaks 9.5 Ca–Se (2.95 to 3.30 Å), 8.2 Ca–As (3.10 to 3.30 Å) and 4.1 Ca–N (2.33 to 2.61 Å) bonds per nm², for the two new faces together."], "on_the_method": {"known_error": "None applies, since it gives no value."}}, "run_times": {"this_property": ["The learned potential PET-OMat, first guess at the structure, which DFT may not use (7 atoms): 7 s on 4 vCPUs (Intel Xeon).", "The learned potential PET-OMat, screening and relaxations of candidate slabs, 5 runs (at most 128 atoms): from 24 s (1 face) to 2.7 min (14 faces) on 16 vCPUs, summing to 5.5 min.", "r²SCAN single point (21 atoms, 25 k-points, cell with vacuum): 48 s on 4 vCPUs (Intel Xeon).", "r²SCAN single point (21 atoms, 144 k-points, cell with vacuum): 40 s on 16 vCPUs (AMD EPYC).", "r²SCAN single point, 11 runs: from 8 s (7 atoms, 96 k-points) to 1.7 min (7 atoms, 1,260 k-points) on 4 vCPUs (Intel Xeon), summing to 6.0 min.", "r²SCAN single point, 20 runs: from 15 s (28 atoms, 12 k-points, cell with vacuum) to 7.6 min (84 atoms, 36 k-points, cell with vacuum) on 16 vCPUs, summing to 50 min.", "r²SCAN relaxation in a fixed cell, 10 runs (cell with vacuum): from 29 s (42 atoms, 6 k-points, 5 steps) to 5.8 min (84 atoms, 16 k-points, 5 steps) on 16 vCPUs, summing to 22 min.", "r²SCAN single point with band energies, 4 runs (cell with vacuum): from 52 s (42 atoms, 12 k-points, bands at 20 k-points) to 9.3 min (84 atoms, 36 k-points, bands at 14 k-points) on 16 vCPUs (AMD EPYC), summing to 20 min.", "r²SCAN single point with band energies, 2 runs (7 atoms, bands at 1 k-point): 6 s (75 k-points) and 7 s (147 k-points) on 4 vCPUs (Intel Xeon).", "HSE06 single point with band energies (7 atoms, 147 k-points, bands at 1 k-point): 36 s on 16 vCPUs (AMD EPYC).", "HSE06 single point, 4 runs (cell with vacuum): from 34 s (28 atoms, 4 k-points) to 5.3 min (56 atoms, 6 k-points) on 16 vCPUs (AMD EPYC), summing to 12 min.", "Together these used 30 vCPU-hours.", "These runs were for 7 cuts of its faces together."]}}